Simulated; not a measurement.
{"formula": "CrSbS4", "space_group": "C2/m", "property": "magnetic ground state among collinear orders", "method": {"name": "r²SCAN+rVV10", "program": "dft", "known_error": "On insulators without a U in our tests, it told rightly whether a magnet has a net moment or is an antiferromagnet in 124 of 135, missed measured ordered moments by 0.4 μB on average, and gave an order to 9 of 22 that really have none. Its competing phases and elements may have used any of our builds. Put on one zero, their energies agreed within 0.13 meV per atom in nine of ten, but about one magnetic run in fifty ended in another state."}, "notes": ["The moments are spins alone, and a site's is that within a sphere whose radius is about 0.4 of its atom's shortest bond.", "A label such as S1 counts that element's sites, in the structure's order.", "The values with spin–orbit coupling rest on a further run, with no atom moved and the spins started along c. All the others leave it out.", "Without a U, the gap in r²SCAN+rVV10 of a compound with moments on an open d shell can be several times too narrow."], "caution": "Some of these results are doubtful; see the notes after them.", "structure": {"cell": {"a": 13.066, "b": 3.55, "c": 6.092, "beta": 116.8}, "sites": [["Cr", "2a", 0, 0, 0], ["Sb", "2d", 0, 0.5, 0.5], ["S", "4i", 0.1233, 0, 0.8015], ["S", "4i", 0.3851, 0, 0.7304]], "relaxed_in": "r²SCAN+rVV10", "starting_structure": "a calculated one from the Open Quantum Materials Database"}, "values": {"magnetic_order": "antiferromagnetic", "kind_of_order_is_decided_in_this_method": true, "net_moment_μB_per_formula_unit": 0.0, "site_moments_μB": {"Cr": [2.68, -2.68], "S1": [0.05, -0.05], "S2": [0.08, -0.08]}, "with_spin_orbit": {"sizes_of_spin_moments_μB": {"Cr": 2.68}}, "without_it_on_the_same_k_points": {"sizes_of_spin_moments_μB": {"Cr": 2.68}}, "list_of_orders": [{"order": "the ground state's order (spins opposed in none of the Cr–Cr pairs at 3.55 Å, all at 6.11 Å and none at 6.75 Å)", "energy_meV_per_magnetic_atom": -46}, {"order": "spins opposed in none of the Cr–Cr pairs at 3.55 Å, all at 6.11 Å and half at 6.75 Å", "energy_meV_per_magnetic_atom": -45}, {"order": "spins opposed in none of the Cr–Cr pairs at 3.55 Å, all at 6.11 Å and all at 6.75 Å", "energy_meV_per_magnetic_atom": -45}, {"order": "spins opposed in all of the Cr–Cr pairs at 3.55 Å, all at 6.11 Å and half at 6.75 Å", "energy_meV_per_magnetic_atom": -13.5}, {"order": "parallel spins", "energy_meV_per_magnetic_atom": 0}]}, "ground_state": {"method": "r²SCAN+rVV10", "program": "dft", "energy_above_hull_meV_per_atom": 19}, "notes_on_the_results": {"notes": ["By their coarse meshes of k-points, the list's energies can be several meV off.", "Spins are parallel out to 3.55 Å, and opposed in all of the Cr–Cr pairs at 6.09 Å and in none at 6.77 Å. The spins form alternating (001) layers, 5.4 Å apart.", "This is the lowest state found from nine collinear starts. The list's distances and energies, per Cr, are from rougher runs with fewer k-points, on the structure relaxed from parallel spins. With the two compared states relaxed and with the full k-points, this state lies 47 meV per Cr below parallel spins. The list leaves out further states, from −0.8 up. In the list, the state at 0 is a metal."]}}